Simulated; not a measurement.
{"formula": "CrAg7", "space_group": "Fm-3m", "property": "magnetocrystalline anisotropy and orbital moments", "method": {"name": "r²SCAN with spin–orbit coupling, by second variation with a local stand-in for r²SCAN's exchange–correlation kernel in the spins' response", "program": "dft", "known_error": "We haven't tested its orbital moments against measurements."}, "notes": ["Orbital moments are means over a site's atoms, within atomic spheres, in second variation, and positive where parallel to the atom's spin.", "The finest k-mesh has 343 points, with 85 empty bands and a smearing of 0.1 eV.", "The remaining notes are on the crystal's structure and ground state.", "r²SCAN puts the magnetic metals Cr, Fe and Co too low in energy beside many of their compounds, so one that has been made can seem unstable, most of all where that element is among its competing phases.", "r²SCAN can give a metal moments that are too large, or that the real one lacks, and can choose the wrong order."], "values": {"anisotropy_constant_MJ_per_m3": null, "spin_magnetisation_T": 0.38, "orbital_moments_μB": {"spins along a": {"Cr": -0.025}}}, "structure": {"cell": {"a": 8.198}, "sites": [["Cr", "4a", 0, 0, 0], ["Ag", "4b", 0.5, 0.5, 0.5], ["Ag", "24d", 0, 0.25, 0.25]], "relaxed_in": "r²SCAN", "starting_structure": "a calculated one from the Alexandria database"}, "ground_state": {"method": "r²SCAN", "program": "dft", "energy_above_hull_meV_per_atom": 85, "magnetic_order": "ferromagnetic"}, "notes_on_the_results": {"notes": ["Spin–orbit coupling is added to the collinear state by second variation. In r²SCAN the spin moments within atomic spheres are Cr 4.00 μB.", "The crystal and its order are cubic, so to second order in the coupling no direction is favoured. The fourth-order constant that is left isn't calculated. In a metal it is usually some hundredths of a MJ/m³, but can be much more where an atom has a large orbital moment."]}, "run_times": {"this_property": ["r²SCAN single point with force-theorem magnetic anisotropy (8 atoms, 7×7×7 k-mesh, spin-polarised): 59 s on 4 vCPUs (Intel Xeon)."]}}